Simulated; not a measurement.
{"formula": "LaPdHg", "space_group": "P-62m", "property": "orbital make-up of the electronic states", "method": {"name": "r²SCAN, with Löwdin's projections of the states", "program": "our DFT code", "known_error": "In our tests on 61 crystals, our DFT code and VASP agreed within 0.05 eV on a centre and 1 point on a share nine times in ten, but another choice of orbitals often changes a share by 10 to 60% of itself, and typically moves a centre by 0.1 eV, or by 0.3 for an early metal's d and 0.7 for a metal's p."}, "notes": ["Our DFT code projects the states on free atoms' orbitals, made orthogonal by Löwdin's method, and our own script averages over energy, so counts and shares are approximate.", "A shell's centre is the mean energy of the middle 80% of its filled states, over all its element's atoms, and its marks are the means around their 10% and 90% points. Its count includes its share of the bonds, so a formally empty shell has one too.", "Energies are from the Fermi level, and states are counted down to −12 eV, or −17 for La 5d and Hg 5d. A shell may have gaps between its marks, so its centre is a mean and needn't be a level. Weight in a distant band can pull a mark far out, and the centre too.", "Densities of states are of both spins, and are converged to about 5%, except beside narrow peaks and in dips. Those at the Fermi level are averaged over about 0.1 eV, so beside a steep edge they take in its tail.", "The rest of the states lies in shells that aren't named, such as most elements' outer s, or in no orbital, as between the atoms. Most metals' empty p shells aren't projected on, so their neighbours' counts and shares take in part of that weight.", "The d shell of La is wide enough to take in part of the neighbours' states, so its weight in the filled states and at the Fermi level can be too high.", "The f shell of La is empty in the free atom, so its count is mixed in from other states, and its weight in the filled states and at the Fermi level depends much on the projection.", "These states are calculated without spin–orbit coupling, which would split Hg 5d."], "caution": "The crystal's structure or ground state is in some doubt; see the notes after the results.", "structure": {"cell": {"a": 7.821, "c": 4.04}, "sites": [["La", "3f", 0.4013, 0, 0], ["Pd", "1a", 0, 0, 0], ["Pd", "2d", "1/3", "2/3", 0.5], ["Hg", "3g", 0.7413, 0, 0.5]], "relaxed_in": "r²SCAN", "starting_structure": "a calculated one from the Materials Project"}, "values": {"filled_shells": {"La 5d": {"electrons_per_atom": 2.3, "centre_eV": -2.27, "lower_mark_eV": -6.1, "upper_mark_eV": -0.2}, "La 4f": {"electrons_per_atom": 0.2, "centre_eV": -1.91, "lower_mark_eV": -5.2, "upper_mark_eV": -0.1}, "Pd 4d": {"electrons_per_atom": 9.3, "centre_eV": -3.11, "lower_mark_eV": -4.0, "upper_mark_eV": -2.4}, "Hg 5d": {"electrons_per_atom": 9.9, "centre_eV": -7.66, "lower_mark_eV": -7.9, "upper_mark_eV": -7.2}}, "states_at_the_fermi_level_per_eV_per_atom": 0.7, "mean_states_per_eV_per_atom_in_ranges_from_the_fermi_level": {"−1.5 to 0 eV": 0.44, "−0.3 to 0 eV": 0.66, "0 to 0.3 eV": 0.7, "0 to 1.5 eV": 0.7}, "shares_at_the_fermi_level_percent": {"La 5d": 53, "La 4f": 7, "Pd 4d": 6, "Hg 5d": 1, "the rest": 33}, "states_at_the_fermi_level_per_eV_per_atom_of_its_element": {"La 5d": 1.1, "La 4f": 0.15, "Pd 4d": 0.13, "Hg 5d": 0.019}}, "ground_state": {"method": "r²SCAN", "program": "our DFT code", "energy_above_hull_meV_per_atom": 0, "magnetic_order": "none"}, "notes_on_the_results": {"notes": ["Within 1.5 eV of the Fermi level the density of states, per eV and atom and averaged over about 0.1 eV, is highest (0.84) at +1.25 eV. Within 1.5 eV of the Fermi level it is lowest (0.24) at −0.90 eV.", "The remaining notes are on the crystal's structure and ground state.", "Learned potentials relaxed some other structures of this formula and put them higher, and DFT didn't calculate them, so one may still be lower."]}, "run_times": {"this_property": ["Our DFT code, r²SCAN single point with density of states (9 atoms, 324 k-points, 1,600-point k-mesh for the density of states): 36 s on 16 vCPUs (AMD EPYC)."]}}